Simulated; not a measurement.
{"formula": "K3Y(AsO4)2", "space_group": "P-3m1", "property": "relaxed structure and formation energy", "method": {"name": "r²SCAN", "program": "dft", "known_error": "On oxides and halides in our tests, it missed measured formation enthalpies by 0.07 eV per atom and volumes by 1% on average. Its competing phases and elements may have used any of our builds. Put on one zero, their energies agreed within 0.13 meV per atom in nine of ten, but about one magnetic run in fifty ended in another state."}, "notes": ["A learned potential took the relaxation's first steps, and DFT finished it. No distortion of lower symmetry was looked for, except any that an order of spins or orbitals brings, so the crystal may be unstable against one.", "The hull is built from a list of measured and predicted phases of these elements, in the same method. Most of those were relaxed by a learned potential and then loosely by DFT, which in a few left the potential's cell as it was.", "In our tests the cohesive energies of 22 transition metals missed by 0.4 eV per atom on average, and a compound carries its elements' errors in proportion.", "A label such as K1 counts that element's sites, in the structure's order.", "The formation energy is relative to bcc K, hcp Y (ferromagnetic in r²SCAN, unlike the real metal; the moments lower that metal by about 40 meV per Y atom), black As (not its usual form) and O₂ molecules.", "The gap in r²SCAN is typically 20 to 30% too narrow, by our tests."], "values": {"formation_energy_eV_per_atom": -2.22, "energy_above_hull_meV_per_atom": 10, "cohesive_energy_eV_per_atom": 4.73, "band_gap_eV": 4.76, "gap_is_direct": false, "least_direct_gap_eV": 4.85, "density_g_per_cm3": 3.61, "volume_Å3_per_atom": 15.91, "magnetic_order": "none", "dimensions_of_bonding": 3, "is_polar": false, "nearest_neighbours_Å": {"As–O": 1.64, "Y–O": 2.23, "K–O": 2.5}, "neighbours": {"K1": "12 O (6 at 3.03 and 6 at 3.38 Å)", "K2": "10 O (1 at 2.50, 6 at 2.92 and 3 at 3.15 Å)", "Y": "6 O at 2.23 Å [YO₆ octahedron]", "As": "4 O (1 at 1.64 and 3 at 1.71 Å) [AsO₄ tetrahedron, angles 106 to 113°]", "O1": "1 As at 1.64 Å and 4 K (1 at 2.50 and 3 at 3.38 Å)", "O2": "1 As at 1.71 Å, 1 Y at 2.23 Å and 4 K (2 at 2.92, 1 at 3.03 and 1 at 3.15 Å)"}, "shortest_distances_of_other_pairs_Å": {"K–As": 3.39, "K–Y": 3.65}, "lowest_mixture_of_other_formulas": [{"formula": "K3AsO4", "space_group": "Pnma", "share_of_atoms": 0.571, "formation_energy_eV_per_atom": -1.88, "structure_is_by_analogy": true}, {"formula": "YAsO4", "space_group": "I4_1/amd", "share_of_atoms": 0.429, "formation_energy_eV_per_atom": -2.621, "structure_is_from": "the Materials Project"}], "energy_above_that_mixture_meV_per_atom": -22}, "structure": {"cell": {"a": 5.843, "c": 7.533}, "sites": [["K", "1a", 0, 0, 0], ["K", "2d", "1/3", "2/3", 0.3133], ["Y", "1b", 0, 0, 0.5], ["As", "2d", "1/3", "2/3", 0.763], ["O", "2d", "1/3", "2/3", 0.9811], ["O", "6i", 0.1778, 0.8222, 0.6756]], "relaxed_in": "r²SCAN", "before_relaxation": {"source": "a calculated one, made by putting other elements into a structure from the Materials Project or the Crystallography Open Database and relaxing it with the learned potential PET-OMat", "space_group": "P-3m1", "cell": {"a": 5.925, "c": 7.727}, "sites": [["K", "1a", 0, 0, 0], ["K", "2d", "1/3", "2/3", 0.3025], ["Y", "1b", 0, 0, 0.5], ["As", "2d", "1/3", "2/3", 0.7569], ["O", "2d", "1/3", "2/3", 0.9736], ["O", "6i", 0.1765, 0.8235, 0.672]]}}, "notes_on_the_results": {"notes": ["Through its 6 O, Y shares corners with 6 As. Through its 4 O, As shares corners with 3 Y. That count leaves out K.", "The crystal lies 10 meV per atom above another structure of this formula, one built by analogy with a form of K₃LaAs₂O₈, in space group P2_1/m. That structure has a formation energy of −2.231 eV per atom and 15.8 Å³ per atom, and is listed with 28 atoms in its primitive cell. On its own mesh of k-points, that structure's gap is 4.7 eV in r²SCAN.", "No moments survive from a start with parallel spins.", "The band gap is indirect, from K to Γ. The least direct gap lies at Γ."]}, "run_times": {"relaxation_and_ground_state": ["The learned potential PET-MAD, first guess at the structure, which DFT may not use (14 atoms): 14 s on 4 vCPUs (AMD EPYC).", "r²SCAN single point, 2 runs (14 atoms): 10 s (48 k-points, spin-polarised) and 18 s (240 k-points) on 4 vCPUs (Intel Xeon).", "r²SCAN relaxation (14 atoms, 48 k-points, 5 steps): 15 s on 4 vCPUs (Intel Xeon).", "r²SCAN single point with band energies, 2 runs (14 atoms, 48 k-points): 9 s (bands at 7 k-points) and 15 s (bands at 39 k-points) on 4 vCPUs (Intel Xeon).", "Together these used 5.4 vCPU-minutes."]}}